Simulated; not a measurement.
{"formula": "BaV2O6", "space_group": "C222", "property": "Seebeck coefficient against doping and temperature", "of": {"carriers": "electrons"}, "method": {"name": "Boltzmann equation at a constant relaxation time, on r²SCAN's bands with spin–orbit coupling", "program": "The DFT code and BoltzTraP2 26.3.1"}, "notes": ["BoltzTraP2 interpolated the bands from 96 k-points that symmetry leaves distinct, and misses further points near the edges by about 1 meV.", "Each mass is that of one parabolic band with as many electrons and the same conductivity or Seebeck coefficient.", "While one sign of carrier conducts, the coefficient depends on how the relaxation time changes with energy, and not on its length. The second set of values has scattering in proportion to the density of states, which in doped crystals missed measurements by more, nearly always falling short, and sometimes had the wrong sign.", "The highest power factor is sought among the dopings of 10¹⁷ to 10²¹ per cm³ that give the coefficient the carriers' own sign, and leave the Fermi level within 0.5 eV of the gap.", "Doping only moves the Fermi level in the static crystal's bands, which is crude at 10²¹ per cm³. Phonon drag and polarons are left out, and whether the crystal can be so doped or so heated isn't calculated.", "The remaining notes are on the crystal's structure and ground state.", "In our tests on thirteen oxides of pentavalent V, the gap in r²SCAN was from 13% narrower than the measured one to 30% wider, and more often wider."], "caution": "Some of these results are doubtful; see the notes after them.", "structure": {"cell": {"a": 8.479, "b": 12.667, "c": 7.929}, "sites": [["Ba", "2a", 0, 0, 0], ["Ba", "4h", 0, 0.1638, 0.5], ["V", "4k", 0.25, 0.25, 0.9346], ["V", "8l", 0.176, 0.4265, 0.2599], ["O", "4j", 0, 0.5, 0.2464], ["O", "8l", 0.094, 0.2257, 0.8178], ["O", "8l", 0.1671, 0.001, 0.7005], ["O", "8l", 0.1686, 0.3402, 0.4124], ["O", "8l", 0.2244, 0.3668, 0.0615]], "relaxed_in": "r²SCAN", "starting_structure": "a calculated one from the Materials Project"}, "values": {"net_doping_per_cm3": [1e+18, 1e+19, 1e+20, 1e+21], "seebeck_coefficient_microvolt_per_K": {"300 K": [-682, -484, -292, -123], "600 K": [-759, -560, -363, -167], "900 K": [-780, -582, -383, -181]}, "seebeck_coefficient_with_scattering_by_density_of_states_microvolt_per_K": {"300 K": [-602, -404, -216, -97], "600 K": [-721, -523, -327, -151], "900 K": [-761, -563, -365, -170]}, "seebeck_coefficient_by_axis_microvolt_per_K": {"a": {"300 K": [-678, -480, -287, -121], "600 K": [-757, -559, -361, -167], "900 K": [-780, -582, -383, -182]}, "b": {"300 K": [-692, -494, -302, -131], "600 K": [-766, -568, -370, -172], "900 K": [-784, -586, -387, -184]}, "c": {"300 K": [-636, -438, -241, -47], "600 K": [-688, -489, -290, -84], "900 K": [-714, -516, -317, -111]}}, "conductivity_over_relaxation_time_1e18_per_ohm_m_s": {"300 K": [0.0073, 0.073, 0.71, 6.1], "600 K": [0.0058, 0.058, 0.57, 5.3], "900 K": [0.0049, 0.048, 0.48, 4.5]}, "conductivity_over_relaxation_time_by_axis_1e18_per_ohm_m_s": {"a": {"300 K": [0.0065, 0.065, 0.63, 5.2], "600 K": [0.005, 0.05, 0.49, 4.5], "900 K": [0.0042, 0.042, 0.41, 3.8]}, "b": {"300 K": [0.013, 0.13, 1.3, 12], "600 K": [0.011, 0.11, 1.1, 11], "900 K": [0.0098, 0.098, 0.97, 9.1]}, "c": {"300 K": [0.0022, 0.021, 0.2, 1.1], "600 K": [0.001, 0.01, 0.099, 0.67], "900 K": [0.00062, 0.0062, 0.06, 0.45]}}, "fermi_level_above_the_conduction_band_bottom_eV": {"300 K": [-0.14, -0.08, -0.02, 0.07], "600 K": [-0.34, -0.22, -0.1, 0.04], "900 K": [-0.56, -0.38, -0.2, 0.0]}, "conductivity_mass_in_electron_masses": {"300 K": [3.8, 3.9, 4.0, 4.6], "600 K": [4.9, 4.9, 4.9, 5.3], "900 K": [5.8, 5.8, 5.9, 6.3]}, "seebeck_mass_in_electron_masses": {"300 K": [4.3, 4.3, 4.4, 4.7], "600 K": [3.9, 3.9, 3.9, 3.6], "900 K": [3.1, 3.1, 3.0, 2.7]}, "highest_power_factor_over_relaxation_time_1e10_W_per_m_K2_s": {"300 K": 9.6, "600 K": 15, "900 K": 15}, "doping_at_that_power_factor_per_cm3": {"300 K": 7e+20, "600 K": 8e+20, "900 K": 9e+20}, "seebeck_coefficient_at_that_power_factor_microvolt_per_K": {"300 K": -152, "600 K": -183, "900 K": -195}, "gap_of_these_bands_eV": 3.14}, "ground_state": {"method": "r²SCAN", "program": "dft", "energy_above_hull_meV_per_atom": 0, "magnetic_order": "none"}, "notes_on_the_results": {"notes": ["The bands have a gap of 3.14 eV, against a gap of 3.14 eV without spin–orbit coupling.", "Within 0.3 eV of their bottom, the conduction bands have minima at the zone-boundary point k = (0, 1, 0.5) (one valley) and at the zone-boundary point k = (0, 1, 0) (one valley, 0.13 eV higher). Here k is in the reciprocal axes of the conventional cell. Valleys with a barrier of under 15 meV between them count as one.", "The values without an axis are for grains of all orientations side by side. It can conduct under 5% as well along c as it does at best, so the coefficient there is of little use.", "The remaining notes are on the crystal's structure and ground state.", "Only estimates put some other structures of this formula higher, so one may still be lower. They rest partly on a stored DFT result in the DFT code's r²SCAN+rVV10, shifted by a fit to the scale of the DFT code's r²SCAN, and partly on a structure that a learned potential relaxed, and DFT didn't."], "on_the_method": {"known_error": "In our only tests with gaps over 1 eV in r²SCAN, on three oxides and TiCoSb, whose gaps reach 2.2 eV, it fell short of all 14 measured coefficients, typically by a third."}}, "run_times": {"this_property": ["r²SCAN+SOC single point with band energies, 2 runs (27 atoms, 3×3×3 k-mesh): 46 s (bands at 24 k-points) and 2.9 min (bands at 108 k-points) on 16 vCPUs (AMD EPYC).", "BoltzTraP2, band interpolation and Boltzmann transport (27 atoms, 52 bands, 96 irreducible k-points): 8 s on 4 vCPUs (AMD EPYC).", "BoltzTraP2, band interpolation and search for valleys (27 atoms, 52 bands, 96 irreducible k-points): 2 s on 4 vCPUs (AMD EPYC).", "Together these used 59 vCPU-minutes."]}}